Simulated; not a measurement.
{"formula": "Rb3SeF7", "space_group": "P4/mbm", "property": "refractive index and optical absorption", "method": {"name": "r²SCAN by independent particles, moved to HSE06's gap, without excitons, local fields, phonons or spin–orbit coupling", "program": "dft", "known_error": "In our tests on 54 crystals with direct gaps over 1.2 eV, it missed the refractive index measured below the gap by 3% on average, while Abbe numbers were about a quarter too high, and absorption near the edge was often only half the measured."}, "notes": ["The remaining notes are on the crystal's structure and ground state.", "The gap of a halide in r²SCAN is typically 25 to 35% too narrow, by our tests."], "caution": "Some of these results are doubtful; see the notes after them.", "structure": {"cell": {"a": 8.152, "c": 6.015}, "sites": [["Rb", "2a", 0, 0, 0], ["Rb", "4h", 0.1884, 0.6884, 0.5], ["Se", "2d", 0, 0.5, 0], ["F", "2b", 0, 0, 0.5], ["F", "4g", 0.1684, 0.6684, 0], ["F", "8k", 0.3843, 0.8843, 0.2345]], "relaxed_in": "r²SCAN", "starting_structure": "a calculated one from the Alexandria database"}, "values": {"refractive_index_at_long_wavelengths": 1.57, "electronic_permittivity": 2.47, "refractive_index_at_589_nm": 1.59, "refractive_index_at_589_nm_by_polarisation": {"across c": 1.59, "along c": 1.6}, "birefringence_at_long_wavelengths": 0.009, "birefringence_at_589_nm": 0.008, "abbe_number": 38, "onset_of_direct_absorption_at_1_per_μm_eV": 5.87, "onset_above_band_gap_eV": 0.14, "onset_of_direct_absorption_at_10_per_μm_eV": 5.87, "direct_absorption_at_589_nm_per_μm": 0, "efficiency_of_an_ideal_solar_cell_0.5_μm_thick_by_direct_absorption_percent": 0.0}, "ground_state": {"method": "r²SCAN", "program": "dft", "energy_above_hull_meV_per_atom": 14, "magnetic_order": "none"}, "notes_on_the_results": {"notes": ["Every transition is moved up by 1.01 eV, which makes the least direct gap 5.87 eV, as in HSE06. The band gap in HSE06 is 5.73 eV, and without phonons nothing is absorbed between the two.", "The transition across r²SCAN's least direct gap, at M, is allowed: its Kane energy 2|p|²/m is 1.11 eV, as a mean over polarisations (1.7 across c and 0.00 along c). Several states lie at each end, and the Kane energy is summed over those at one end.", "Some polarisation reaches 1 per μm at 5.87 eV, and at 6.03 eV all of them do, a spread of 0.16 eV. By axis, it is first reached at 5.87 eV across c and 6.03 eV along c.", "Up to 13 eV, the mean ε₂, smoothed by 0.1 eV, has peaks of 5.5 at 6.4 eV, 2.1 at 8.8 eV, 4.9 at 10.1 eV and 0.56 at 11.2 eV.", "Spin–orbit coupling, which is left out, narrows the band gap by 0.06 eV, and may move the onsets by as much.", "The onsets share the error of HSE06's gap. In our tests on crystals other than halides to which it gave 4 to 6 eV, HSE06 missed 14 measured band gaps by 0.4 eV on average, nearly always too narrow, and 28 edges of absorption by as much, either way."]}, "run_times": {"this_property": ["HSE06 single point with band energies (22 atoms, 3×3×3 k-mesh, bands at 5 k-points): 38 s on 16 vCPUs (Intel Xeon).", "r²SCAN single point with independent-particle optics (22 atoms, 48 k-points, 12-point k-mesh for the optics, 171 bands, k·p interpolation between the k-points): 1.7 min on 4 vCPUs (Intel Xeon).", "r²SCAN single point with independent-particle optics (22 atoms, 48 k-points, 1 k-point for the optics, 48 empty bands): 26 s on 4 vCPUs (Intel Xeon).", "Together these used 19 vCPU-minutes."]}}